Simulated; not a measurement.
{"formula": "C8H12CuN6O6", "space_group": "P-1", "property": "relaxed structure and formation energy", "method": {"name": "r²SCAN+rVV10", "program": "dft", "known_error": "On molecular and organic crystals with hydrogen in our tests, none with a Hubbard U, it put 14 formation energies 0.1 eV per atom below their measured enthalpies, and made volumes 5% too small, on average. Its competing phases and elements may have used any of our builds. Put on one zero, their energies agreed within 0.13 meV per atom in nine of ten, but about one magnetic run in fifty ended in another state."}, "notes": ["The hull is built from a list of measured and predicted phases of these elements, in the same method. Most of those were relaxed by a learned potential and then loosely by DFT, which in a few left the potential's cell as it was.", "In our tests the cohesive energies of 22 transition metals missed by 0.4 eV per atom on average, and a compound carries its elements' errors in proportion.", "The formation energy leaves out zero-point energy, which matters with so much hydrogen, and in our tests those of compounds rich in N–H bonds lay 0.06 to 0.19 eV per atom below their measured enthalpies.", "The cohesive energy is relative to free atoms, and not to free molecules.", "An organic compound can lie far above the hull and still keep, since its bonds change only over high barriers.", "The groups are judged by their atoms' distances, and leave out bonds to metals.", "A label such as C1 counts that element's sites, in the structure's order.", "The formation energy is relative to fcc Cu, graphite, O₂ molecules, N₂ molecules and H₂ molecules.", "Our list of phases has no other structure of this formula, so none was compared.", "Without a U, the gap in r²SCAN+rVV10 of a compound with moments on an open d shell can be several times too narrow.", "r²SCAN+rVV10 can choose the wrong magnetic order, or give one to a crystal that really has none."], "caution": "Some of these results are doubtful; see the notes after them.", "structure": {"cell": {"a": 5.032, "b": 6.765, "c": 9.776, "alpha": 75.54, "beta": 82.21, "gamma": 79.06}, "sites": [["Cu", "1a", 0, 0, 0], ["C", "2i", 0.0335, 0.4274, 0.293], ["C", "2i", 0.0546, 0.6271, 0.2095], ["C", "2i", 0.2199, 0.7619, 0.2418], ["C", "2i", 0.4876, 0.8125, 0.4069], ["O", "2i", 0.252, 0.388, 0.9326], ["O", "2i", 0.3534, 0.6779, 0.3552], ["O", "2i", 0.3784, 0.7963, 0.8757], ["N", "2i", 0.008, 0.2634, 0.3597], ["N", "2i", 0.0924, 0.2879, 0.8994], ["N", "2i", 0.2168, 0.9435, 0.1608], ["H", "2i", 0.3315, 0.0368, 0.1852], ["H", "2i", 0.3077, 0.6834, 0.8561], ["H", "2i", 0.3342, 0.9331, 0.4392], ["H", "2i", 0.3649, 0.1195, 0.675], ["H", "2i", 0.4129, 0.2865, 0.5028], ["H", "2i", 0.5041, 0.7284, 0.9484]], "relaxed_in": "r²SCAN+rVV10", "before_relaxation": {"source": "a measured one from the Crystallography Open Database", "space_group": "P-1", "cell": {"a": 5.137, "b": 6.771, "c": 10.113, "alpha": 74.96, "beta": 83.83, "gamma": 79.17}, "sites": [["Cu", "1a", 0, 0, 0], ["C", "2i", 0.0273, 0.4265, 0.2932], ["C", "2i", 0.0479, 0.6285, 0.2093], ["C", "2i", 0.2153, 0.7626, 0.2401], ["C", "2i", 0.4844, 0.8064, 0.4036], ["O", "2i", 0.255, 0.387, 0.9309], ["O", "2i", 0.3432, 0.6762, 0.3535], ["O", "2i", 0.3703, 0.8015, 0.883], ["N", "2i", 0.0069, 0.2643, 0.3593], ["N", "2i", 0.0937, 0.2863, 0.8988], ["N", "2i", 0.216, 0.9413, 0.1596], ["H", "2i", 0.304, 0.01, 0.178], ["H", "2i", 0.315, 0.722, 0.864], ["H", "2i", 0.3576, 0.9208, 0.428], ["H", "2i", 0.3864, 0.1374, 0.6682], ["H", "2i", 0.4227, 0.2764, 0.5153], ["H", "2i", 0.476, 0.751, 0.935]]}}, "values": {"formation_energy_eV_per_atom": -0.264, "energy_above_hull_meV_per_atom": 362, "cohesive_energy_eV_per_atom": 4.5, "band_gap_eV": 1.49, "gap_is_direct": false, "least_direct_gap_eV": 1.61, "density_g_per_cm3": 1.85, "volume_Å3_per_atom": 9.55, "magnetic_order": "ferromagnetic", "kind_of_order_is_decided_in_this_method": false, "net_moment_μB_per_formula_unit": 1.0, "covalent_groups_of_non_metals_per_formula_unit": {"C4H4N3O2": 2, "H2O": 2}, "dimensions_of_bonding": 0, "is_polar": false, "nearest_neighbours_Å": {"O–H": 0.97, "N–H": 1.02, "C–H": 1.08, "C–N": 1.16, "O–N": 1.26, "C–O": 1.32, "Cu–N": 1.95}, "neighbours": {"Cu": "4 N (2 at 1.95 and 2 at 2.06 Å) and 2 O at 2.49 Å [CuN₄O₂ octahedron, uneven bonds, angles 81 to 99°]", "C1": "1 N at 1.16 Å and 1 C at 1.41 Å (N–C–C 178°)", "C2": "1 N at 1.33 Å and 2 C at 1.41 and 1.46 Å", "C3": "1 N at 1.28 Å, 1 O at 1.32 Å and 1 C at 1.46 Å", "C4": "3 H (1 at 1.08 and 2 at 1.09 Å) and 1 O at 1.45 Å", "O1": "1 N at 1.26 Å", "O2": "2 C at 1.32 and 1.45 Å (117° apart)", "O3": "2 H at 0.97 and 0.98 Å (104° apart) and 1 Cu at 2.49 Å", "N1": "1 C at 1.16 Å", "N2": "1 O at 1.26 Å, 1 C at 1.33 Å (O–N–C 120°) and 1 Cu at 2.06 Å", "N3": "1 H at 1.02 Å, 1 C at 1.28 Å and 1 Cu at 1.95 Å (C–N–Cu 114°)", "H1": "1 N at 1.02 Å, facing 1 O at 1.95 Å (N–H···O 148°)", "H2": "1 O at 0.97 Å, facing 1 O at 2.01 Å (O–H···O 144°)", "H3, H4 and H5": "1 C at 1.08 to 1.09 Å", "H6": "1 O at 0.98 Å, facing 1 O at 1.74 Å (O–H···O 176°)"}, "shortest_distances_of_other_pairs_Å": {"Cu–C": 2.75}, "lowest_mixture_of_other_formulas": [{"formula": "NH4HCO3", "space_group": "Pccn", "share_of_atoms": 0.455, "formation_energy_eV_per_atom": -0.965, "structure_is_from": "the Materials Project"}, {"formula": "NH4CH2O2N", "space_group": "Ibam", "share_of_atoms": 0.25, "formation_energy_eV_per_atom": -0.731, "structure_is_from": "the Materials Project"}, {"formula": "C", "share_of_atoms": 0.174}, {"formula": "N2", "space_group": "P4_2/mnm", "share_of_atoms": 0.091, "formation_energy_eV_per_atom": -0.047, "structure_is_from": "the Materials Project"}, {"formula": "Cu", "share_of_atoms": 0.03}], "energy_above_that_mixture_meV_per_atom": 362}, "measured": ["Measured at 123 K: a = 5.137 Å, b = 6.771 Å, c = 10.113 Å, α = 74.96°, β = 83.83° and γ = 79.17° (Chesman et al., Chemical Communications (Cambridge, United Kingdom), 2007; COD 7102107). The relaxed volume is 5.4% smaller. In the measured cell, the relaxed fractional coordinates put every atom but H within 0.10 Å of its measured place, and every H within 0.31 Å. A measured place of H is often rough, above all where it was found with X-rays, which hardly see H and put it too near the atom that it is bonded to.", "Measured: volume 10.09 Å³/atom (123 K, diffraction)."], "notes_on_the_results": {"notes": ["DFT reaches this structure both by itself and after a learned potential has taken the relaxation's first steps. No distortion of lower symmetry was looked for, except any that an order of spins or orbitals brings, so the crystal may be unstable against one.", "Another state ties with parallel spins, which are shown by convention.", "The lowest orders that were compared lie within 1 meV per magnetic atom of each other, so in this method the crystal would order only below about 10 K, if at all, unless other pairs of spins couple more strongly.", "Its volume ends 5% smaller than in the measured structure from which it began. The calculation leaves out thermal and zero-point expansion.", "The strongest bonds, judged by their lengths, form separate CuC₈O₆N₆H₁₂ groups, and the shortest contact between those is O–H at 1.74 Å. Between atoms other than H it is O–O at 2.72 Å.", "The magnetic order is undecided, since the lowest states are too close to rank with confidence.", "The gap depends on the order: in r²SCAN+rVV10 and on the same k-points, another state, with opposed spins and no net moment, has a gap that is 0.07 eV wider.", "The band gap runs from the top of the valence bands at the zone-boundary point k = (0.5, 0, 0) in the majority spin to the bottom of the conduction bands at the zone-boundary point k = (0, 0.5, 0.5) in the other. The least direct gap within one spin lies at the zone-boundary point k = (0.5, 0.5, 0). Here k is in the reciprocal axes of the conventional cell."]}, "run_times": {"relaxation_and_ground_state": ["The learned potential PET-MAD, first guess at the structure, which DFT may not use (33 atoms): 30 s on 4 vCPUs (AMD EPYC).", "r²SCAN+rVV10 single point, 17 runs: from 4 s (33 atoms, 24 k-points, light settings) to 13 s (66 atoms, 12 k-points, spin-polarised, light settings) on 16 vCPUs (AMD EPYC), summing to 2.5 min.", "r²SCAN+rVV10 relaxation, 6 runs (spin-polarised): from 12 s (33 atoms, 36 k-points, 2 steps) to 48 s (66 atoms, 72 k-points, 2 steps) on 16 vCPUs (AMD EPYC), summing to 3.0 min.", "r²SCAN+rVV10 single point with band energies, 2 runs (33 atoms, 144 k-points, spin-polarised): 31 s (bands at 45 k-points) and 40 s (bands at 115 k-points) on 16 vCPUs (AMD EPYC).", "Together these used 1.8 vCPU-hours."]}}